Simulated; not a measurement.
{"property": "formation energy and charge levels of a defect in a 2D semiconductor or insulator", "host": "monolayer HfS₂ (1T)", "formula": "HfS2", "defect": "a vacancy on a site of Hf beside O on a site of S", "symbol": "v_Hf–O_S", "series": ["Atoms on a site of Hf, beside O on a site of S, in monolayer HfS₂, with what is put in changing", "Monolayers with a vacancy on the site of a cation beside O on the site of an anion, with the host changing"], "method": "Plane-wave PAW DFT in our DFT code, on a free-standing monolayer that repeats only in its plane, with no symmetry and no vibrations. r²SCAN+rVV10 made 96 rough relaxations in a cell of 36 sites at one k-point, from different sites, remade bonds, random moves and net spins, and from the lowest neutral shapes among 120 relaxations in a learned potential. The search had no starts from the learned potential PET-MAD. In 3,051 other cases its starts gave a neutral form over 0.1 eV (4% of a typical gap) below the other first starts' in 1.0%, and such a form of another defect in 2.4%. That test covered only neutral states. r²SCAN+rVV10 relaxed the lowest few at each charge in the main cell of 108 sites at Γ, and HSE06, which has no dispersion here, relaxed the lowest few of those, and each charge's shape at the next. r²SCAN+rVV10 also tried HSE06's lowest. rev-vdW-DF2 relaxed only r²SCAN+rVV10's lowest, or failing that HSE06's. Each of these three functionals has its own lattice, which is held. Forces were brought under 0.025 eV/Å. The charges from −2 to +2 were tried. The screened hybrid is a single point on HSE06's structure. It is r²SCAN with a share of exact exchange that follows the sheet's calculated screening, from 10% at short range to 100% at long range. Spin–orbit coupling is only in the values that name it, which are single points with any moment along the normal. Each listed charge's lowest state in the main cell was tested by our DFT code's search for lower electronic states. A charged cell is corrected to a lone defect by our own form of the dielectric-slab correction (after Komsa and others, Phys. Rev. X 4, 031044), with r²SCAN+rVV10's static polarisabilities and the far atoms' potentials.", "lab_check_and_known_error": "This kind missed its lab check for levels, sites and ionisation energies, and passed it for the type of doping. The levels were measured by tunnelling in Mo and W dichalcogenides on substrates, while these sheets are free, and are themselves uncertain by 0.1 to 0.35 eV. With spin–orbit shifts added, HSE06's one-electron levels missed 21 measured depths by 0.30 eV on average (14% of the gap, against a mark of 10%), mostly by being shallower, and ordered 87% of clearly different pairs rightly. Its charge transition levels missed 12 by 0.29 eV (15%), the screened hybrid's by 0.27 (14%), and both ordered only 55% rightly. HSE06 had the measured type of doping in 24 of 26 cases, and the site, shape or spin in 10 of 14, some of them measured on thicker crystals, and two hosts' ionisation energies missed by 3% on average. Before doubtful measurements were set aside those were 25 of 29, 10 of 15 and, for three hosts, 6%. No formation energy was checked against a measurement. In r²SCAN+rVV10, and mostly in Mo and W dichalcogenides, a cell about twice as large moved formation energies and levels by 0.02 eV on average (under 1% of the mean energy or gap), though a shallow carrier's can move by 0.2. In that functional VASP repeated 49 formation energies to 0.02 eV on average (0.7% of their mean size), and 99 levels to under 0.01 eV (0.3% of the gap). In 59 cases from across this kind, a search with three times the starts found an HSE06 state that was over 0.1 eV lower (4% of a typical gap) at 10 of 195 charges, by up to 0.85 eV, though at none in a Mo or W dichalcogenide.", "definitions": "A defect counts as named while its guests stay near their sites and no other atom leaves its own by most of a bond. Other defects of the same atoms, such as swaps, weren't searched in full. Charge transition levels are thermodynamic, between the lowest shapes and spins found at each charge, and include the weakly screened energy of charging a sheet in vacuum. Of the band gaps, only the screened hybrid's and G₀W₀'s have that energy too, so a level just beyond another method's edge (a negative depth) can be inside a free sheet's gap. The screened hybrid's depths can be a few tenths of an eV too large, as its gap is mostly wider than G₀W₀'s and lacks spin–orbit coupling. A substrate or a dielectric would narrow the gap, and make donors and acceptors shallower. A carrier spreads over the cell if its mean weight on the outer half of the atoms is over 60% of that on all. A charge that is only such a carrier isn't counted, and a method that doesn't hold a charge has no value for its levels. A defect that is positive at mid-gap acts as a donor, and one that is negative as an acceptor, while a neutral one may still be a deep trap. There two charges are given where a level lies within 0.1 eV, and a neutral defect's spread carrier counts as given up. The screening length is 2π times the in-plane polarisability. One-electron levels are Kohn–Sham eigenvalues above that method's valence band, aligned by the far atoms with no charge correction. They're among the ten bands on either side of the last filled one, less those that spread over the cell. Without spin or spin–orbit coupling each holds two electrons. HSE06's solid reservoirs have r²SCAN+rVV10's cells, which are scaled to its own minimum unless they hold layers, chains or molecules. In a limit that is rich in one of the host's elements, the monolayer sets the other's, and no further compound is considered. A method in which the monolayer is unstable against its elements has no such limits. Heights count from the bent sheet, and nearest atoms are in Å from the defect's middle, with z along the normal. Moments are Hirshfeld's. A small v is a vacancy.", "notes": ["v_Hf–O_S(+1) bends or strains the whole cell, so its energy depends on the cell's size."], "host_values": {"lattice_constants_Å": {"HSE06": [3.649], "r²SCAN+rVV10": [3.633], "rev-vdW-DF2": [3.629]}, "bonds_in_HSE06_Å": {"Hf–S": [2.55]}, "band_gap_eV": {"HSE06": 2.18, "screened hybrid": 3.05, "r²SCAN+rVV10": 1.63, "rev-vdW-DF2": 1.22, "r²SCAN+rVV10 with spin–orbit coupling": 1.56, "G₀W₀ from r²SCAN, on HSE06's structure": 3.04}, "valence_band_from_the_vacuum_eV": {"HSE06": -7.06, "screened hybrid": -7.5, "r²SCAN+rVV10": -6.71, "rev-vdW-DF2": -6.52, "r²SCAN+rVV10 with spin–orbit coupling": -6.64}, "static_screening_length_in_r²SCAN+rVV10_Å": 101.8, "carriers_trapped_by_the_perfect_sheet": {"about": "In the same cells and methods, the sheet with no defect was searched for a pair of holes or of electrons that traps itself, from joined atoms and broken bonds, and in HSE06 for a single carrier, from a few distortions. A positive depth means that they are lower trapped than in the band, and a negative one that the state is metastable. No barrier to trapping was calculated, and none of this was checked against a measurement.", "states": [{"carriers": "two holes", "structure_in_HSE06": "Of the host's atoms, these have drawn together: S–S from 3.65 to 2.09 Å. Of the host's atoms, these have drawn apart: Hf–S from 2.55 to 3.66 Å (×2). The sheet bends by 0.2 Å across the cell.", "transition": "(+2/0)", "above_the_valence_band_eV": {"HSE06": -0.27, "screened hybrid": 0.06, "r²SCAN+rVV10": -0.7}}]}, "formation_energy_eV_per_formula_unit": {"HSE06": -5.32, "r²SCAN+rVV10": -5.21, "rev-vdW-DF2": -4.72}}, "formation_energy_when_neutral_eV": {"from O₂ gas, hcp Hf and α-S": {"HSE06": 5.3, "r²SCAN+rVV10": 5.26, "rev-vdW-DF2": 4.49}, "on the two limits": "They are lower bounds, since a guest's own compounds with the host's elements may form first, which can raise them by several eV.", "Hf-rich, with O from O₂ gas": {"HSE06": 2.64, "r²SCAN+rVV10": 2.66, "rev-vdW-DF2": 2.14}, "S-rich, with O from O₂ gas": {"HSE06": -0.02, "r²SCAN+rVV10": 0.05, "rev-vdW-DF2": -0.22}}, "energy_to_part_it_into_its_two_neutral_defects_eV": {"HSE06": 0.16, "r²SCAN+rVV10": 0.11, "rev-vdW-DF2": 0.1}, "charge_with_the_Fermi_level_at_mid_gap": {"HSE06": "0", "screened hybrid": "0", "r²SCAN+rVV10": "0", "rev-vdW-DF2": "0"}, "charges_stable_within_the_gap": {"HSE06": [2, 0, -2], "screened hybrid": [2, 0, -2]}, "charge_transition_levels": [{"transition": "(+2/+1)", "from_the_vacuum_eV": {"HSE06": -6.51, "screened hybrid": -6.67, "r²SCAN+rVV10": -6.77, "rev-vdW-DF2": -6.79, "r²SCAN+rVV10 with spin–orbit coupling": -6.77}, "above_the_valence_band_eV": {"HSE06": 0.55, "screened hybrid": 0.83, "r²SCAN+rVV10": -0.06, "rev-vdW-DF2": -0.27, "r²SCAN+rVV10 with spin–orbit coupling": -0.13}, "below_the_conduction_band_eV": {"HSE06": 1.64, "screened hybrid": 2.23, "r²SCAN+rVV10": 1.68, "rev-vdW-DF2": 1.49, "r²SCAN+rVV10 with spin–orbit coupling": 1.69}, "notes_on_the_results": {"caution": ["In HSE06 the charge +1 is never the lowest (negative U)."]}}, {"transition": "(+1/0)", "from_the_vacuum_eV": {"HSE06": -7.04, "screened hybrid": -7.04, "r²SCAN+rVV10": -6.88, "rev-vdW-DF2": -6.78, "r²SCAN+rVV10 with spin–orbit coupling": -6.88}, "above_the_valence_band_eV": {"HSE06": 0.01, "screened hybrid": 0.45, "r²SCAN+rVV10": -0.17, "rev-vdW-DF2": -0.26, "r²SCAN+rVV10 with spin–orbit coupling": -0.24}, "below_the_conduction_band_eV": {"HSE06": 2.17, "screened hybrid": 2.6, "r²SCAN+rVV10": 1.79, "rev-vdW-DF2": 1.49, "r²SCAN+rVV10 with spin–orbit coupling": 1.8}, "notes_on_the_results": {"caution": ["In HSE06 the charge +1 is never the lowest (negative U)."]}}, {"transition": "(0/-1)", "from_the_vacuum_eV": {"HSE06": -5.18, "screened hybrid": -5.34, "r²SCAN+rVV10": -5.39, "rev-vdW-DF2": -5.44, "r²SCAN+rVV10 with spin–orbit coupling": -5.39}, "above_the_valence_band_eV": {"HSE06": 1.87, "screened hybrid": 2.15, "r²SCAN+rVV10": 1.32, "rev-vdW-DF2": 1.08, "r²SCAN+rVV10 with spin–orbit coupling": 1.25}, "below_the_conduction_band_eV": {"HSE06": 0.31, "screened hybrid": 0.9, "r²SCAN+rVV10": 0.31, "rev-vdW-DF2": 0.14, "r²SCAN+rVV10 with spin–orbit coupling": 0.31}, "notes_on_the_results": {"caution": ["In HSE06 the charge -1 is never the lowest (negative U)."]}}, {"transition": "(-1/-2)", "from_the_vacuum_eV": {"HSE06": -5.78, "screened hybrid": -5.82, "r²SCAN+rVV10": -5.73, "rev-vdW-DF2": -5.72, "r²SCAN+rVV10 with spin–orbit coupling": -5.73}, "above_the_valence_band_eV": {"HSE06": 1.28, "screened hybrid": 1.68, "r²SCAN+rVV10": 0.98, "rev-vdW-DF2": 0.79, "r²SCAN+rVV10 with spin–orbit coupling": 0.91}, "below_the_conduction_band_eV": {"HSE06": 0.91, "screened hybrid": 1.38, "r²SCAN+rVV10": 0.65, "rev-vdW-DF2": 0.43, "r²SCAN+rVV10 with spin–orbit coupling": 0.65}, "notes_on_the_results": {"caution": ["In HSE06 the charge -1 is never the lowest (negative U)."]}}, {"transition": "(+2/0)", "from_the_vacuum_eV": {"HSE06": -6.78, "screened hybrid": -6.86, "r²SCAN+rVV10": -6.82, "rev-vdW-DF2": -6.79, "r²SCAN+rVV10 with spin–orbit coupling": -6.82}, "above_the_valence_band_eV": {"HSE06": 0.28, "screened hybrid": 0.64, "r²SCAN+rVV10": -0.11, "rev-vdW-DF2": -0.27, "r²SCAN+rVV10 with spin–orbit coupling": -0.18}, "below_the_conduction_band_eV": {"HSE06": 1.9, "screened hybrid": 2.42, "r²SCAN+rVV10": 1.74, "rev-vdW-DF2": 1.49, "r²SCAN+rVV10 with spin–orbit coupling": 1.74}}, {"transition": "(0/-2)", "from_the_vacuum_eV": {"HSE06": -5.48, "screened hybrid": -5.58, "r²SCAN+rVV10": -5.56, "rev-vdW-DF2": -5.58, "r²SCAN+rVV10 with spin–orbit coupling": -5.56}, "above_the_valence_band_eV": {"HSE06": 1.57, "screened hybrid": 1.91, "r²SCAN+rVV10": 1.15, "rev-vdW-DF2": 0.94, "r²SCAN+rVV10 with spin–orbit coupling": 1.08}, "below_the_conduction_band_eV": {"HSE06": 0.61, "screened hybrid": 1.14, "r²SCAN+rVV10": 0.48, "rev-vdW-DF2": 0.28, "r²SCAN+rVV10 with spin–orbit coupling": 0.48}}], "agreement_of_the_methods": "HSE06, r²SCAN+rVV10 and rev-vdW-DF2 agree on the sign of the formation energy from the elements, and span 0.81 eV, or 15% of the largest. HSE06, screened hybrid, r²SCAN+rVV10 and rev-vdW-DF2 agree on its charge at mid-gap. From the vacuum, the 4 functionals' (+2/+1) levels span 0.28 eV, or 13% of HSE06's gap. From the vacuum, the 4 functionals' (+1/0) levels span 0.26 eV, or 12% of HSE06's gap. From the vacuum, the 4 functionals' (0/-1) levels span 0.26 eV, or 12% of HSE06's gap. From the vacuum, the 4 functionals' (-1/-2) levels span 0.10 eV, or 5% of HSE06's gap. From the vacuum, the 4 functionals' (+2/0) levels span 0.08 eV, or 4% of HSE06's gap. From the vacuum, the 4 functionals' (0/-2) levels span 0.10 eV, or 5% of HSE06's gap.", "states": [{"charge": 2, "method": "HSE06", "net_spin_μB": 0, "structure": "One S lies 0.26 Å along the normal and 1.21 Å sideways from a site of Hf, with 2 S at 2.07 and 2.09 Å and 2 Hf at 2.82 and 3.07 Å. From it, that site's other neighbours are 2 S at 3.04 and 3.06 Å. One O lies 0.37 Å inwards and 0.40 Å sideways from a site of S, with 2 Hf at 1.94 Å. A site of S is empty, and around it Hf–Hf is 3.91 Å, against 3.65 Å in the perfect sheet. Of the host's atoms, these have drawn together: S–S from 3.56 to 2.12 Å. The sheet bends by 0.4 Å across the cell.", "Bader_charges_e": ["S -0.18", "O -1.23"], "one_electron_levels_in_the_gap_eV": {"HSE06": [], "r²SCAN+rVV10 with spin–orbit coupling": []}, "charge_correction_eV": 1.9, "nearest_atoms": ["S -0.37 -0.71 -0.42", "O 0.70 2.25 1.10", "Hf -0.89 2.89 0.20", "Hf 2.41 2.85 0.39", "S 2.37 -0.86 0.89", "S 2.46 0.41 -0.80", "S -1.09 0.78 -1.66", "S 0.48 -2.12 -1.70", "Hf -3.14 -0.24 -0.47", "S 0.85 3.90 -1.37", "Hf -1.23 -3.65 -0.54", "S -1.09 5.03 1.45", "S 0.60 -4.23 1.09", "S 2.54 5.07 1.57", "S -2.85 1.59 1.24", "S -3.05 -2.41 -1.79", "S -4.64 -1.33 1.18", "S -2.87 -4.39 1.14", "Hf 2.64 -3.34 -0.19", "S 4.47 1.85 1.63"], "next_states_found": [{"higher_by_eV": {"HSE06": 0.63}, "net_spin_μB": 0, "structure": "One S lies 0.80 Å inwards and 0.83 Å sideways from a site of S, with 2 S at 2.04 and 2.20 Å and 2 Hf at 3.00 and 3.04 Å. One S lies 0.80 Å inwards and 0.83 Å sideways from a site of S, with 2 S at 2.04 and 2.20 Å and 2 Hf at 3.01 and 3.04 Å. One O lies 0.28 Å inwards and 0.45 Å sideways from a site of S, with 2 Hf at 1.94 Å. A site of Hf is empty, and around it S–S is 3.03 and 3.80 (×2) Å, against 3.65 Å in the perfect sheet. Of the host's atoms, these have drawn together: Hf–Hf from 3.65 to 3.28 Å. The sheet bends by 0.6 Å across the cell."}]}, {"charge": 1, "method": "HSE06", "net_spin_μB": 1, "structure": "One O lies 0.18 Å inwards and 0.47 Å sideways from a site of S, with 2 Hf at 1.94 Å. A site of Hf is empty, and around it S–S is 2.06 (×2), 2.95, 3.01, 3.60 (×2) and 3.66 (×2) Å, against 3.56 and 3.65 Å in the perfect sheet. The two sites are 2.55 Å apart. Of the host's atoms, these have drawn together: Hf–Hf from 3.65 to 3.29 Å and S–S from 3.56 to 2.06 Å (×2). The sheet bends by 0.5 Å across the cell.", "largest_moments_μB": ["S 0.17", "S 0.17", "S 0.16", "S 0.16", "Hf 0.05", "Hf 0.05"], "Bader_charges_e": ["O -1.23"], "one_electron_levels_in_the_gap_eV": {"HSE06": ["0.67: down, empty, 86% on S, 14% on Hf"], "r²SCAN+rVV10 with spin–orbit coupling": ["0.12: empty"]}, "charge_correction_eV": 0.48, "nearest_atoms": ["O 0.00 1.29 1.41", "S 1.48 -1.98 0.67", "S -1.48 -1.98 0.67", "S -1.51 -0.60 -0.85", "S 1.51 -0.60 -0.85", "Hf 1.64 1.83 0.53", "Hf -1.64 1.83 0.53", "S 0.00 2.79 -1.17", "S 0.00 -3.67 -2.15", "S -1.82 4.05 1.66", "S 1.82 4.05 1.67", "Hf 1.75 -4.44 -0.68", "Hf -1.74 -4.44 -0.68", "S 3.69 0.68 1.58", "S -3.69 0.68 1.57", "Hf 3.90 -1.28 -0.02", "Hf -3.90 -1.28 -0.02", "Hf 0.00 5.02 0.14"], "next_states_found": [{"higher_by_eV": {"HSE06": 0.04}, "net_spin_μB": 1, "structure": "One O lies 0.26 Å inwards and 0.41 Å sideways from a site of S, with 2 Hf at 1.94 Å. A site of Hf is empty, and around it S–S is 2.11 (×2), 3.11, 3.33, 3.50 (×2) and 3.65 (×2) Å, against 3.56 and 3.65 Å in the perfect sheet. The two sites are 2.55 Å apart. Of the host's atoms, these have drawn together: S–S from 3.56 to 2.11 Å (×2). The sheet bends by 0.3 Å across the cell."}, {"higher_by_eV": {"HSE06": 0.15}, "net_spin_μB": 1, "structure": "One S lies 0.18 Å along the normal and 0.97 Å sideways from a site of Hf, with 2 S at 2.09 Å and 2 Hf at 2.99 and 3.16 Å. From it, that site's other neighbours are 2 S at 3.23 and 3.50 Å. One O lies 0.52 Å inwards and 0.35 Å sideways from a site of S, with 2 Hf at 1.94 Å. A site of S is empty, and around it Hf–Hf is 3.95 Å, against 3.65 Å in the perfect sheet. The sheet bends by 0.2 Å across the cell."}]}, {"charge": 0, "method": "HSE06", "net_spin_μB": 0, "structure": "One O lies 0.22 Å inwards and 0.42 Å sideways from a site of S, with 2 Hf at 1.94 Å. A site of Hf is empty, and around it S–S is 2.11 (×2), 3.20, 3.27, 3.62 (×2) and 3.65 (×2) Å, against 3.56 and 3.65 Å in the perfect sheet. The two sites are 2.55 Å apart. Of the host's atoms, these have drawn together: S–S from 3.56 to 2.11 Å (×2). The sheet bends by 0.5 Å across the cell.", "Bader_charges_e": ["O -1.23"], "one_electron_levels_in_the_gap_eV": {"HSE06": [], "r²SCAN+rVV10 with spin–orbit coupling": []}, "nearest_atoms": ["O 0.00 1.26 1.34", "S -1.60 -1.95 0.69", "S 1.60 -1.96 0.71", "Hf 1.65 1.78 0.47", "Hf -1.65 1.79 0.46", "S 1.64 -0.58 -0.89", "S -1.63 -0.57 -0.90", "S 0.00 2.80 -1.22", "S 0.00 -3.61 -2.10", "S -1.83 4.03 1.62", "S 1.83 4.03 1.62", "Hf 1.76 -4.35 -0.62", "Hf -1.76 -4.35 -0.63", "S 3.73 0.74 1.58", "S -3.73 0.74 1.57", "Hf 3.90 -1.26 -0.01", "Hf -3.90 -1.26 -0.04", "Hf 0.00 5.00 0.12"], "next_states_found": [{"higher_by_eV": {"HSE06": 0.3}, "net_spin_μB": 0, "structure": "One S lies 0.13 Å along the normal and 0.91 Å sideways from a site of Hf, with 2 S at 2.10 Å and 2 Hf at 3.12 Å. From it, that site's other neighbours are 2 S at 3.27 Å. One O lies 0.61 Å inwards and 0.38 Å sideways from a site of S, with 2 Hf at 1.94 Å. A site of S is empty, and around it Hf–Hf is 3.96 Å, against 3.65 Å in the perfect sheet. Of the host's atoms, these have drawn together: Hf–Hf from 3.65 to 3.29 Å. The sheet bends by 0.2 Å across the cell."}, {"higher_by_eV": {"HSE06": 1.38}, "net_spin_μB": 2, "structure": "One O lies 0.35 Å inwards and 0.40 Å sideways from a site of S, with 2 Hf at 1.94 Å. A site of Hf is empty, and around it S–S is 2.10, 3.22, 3.24, 3.30, 3.52, 3.61, 3.67 and 3.89 Å, against 3.56 and 3.65 Å in the perfect sheet. The two sites are 2.54 Å apart. Of the host's atoms, these have drawn together: S–S from 3.56 to 2.10 Å. The sheet bends by 0.2 Å across the cell."}]}, {"charge": -1, "method": "HSE06", "net_spin_μB": 1, "structure": "One O lies 0.30 Å inwards and 0.43 Å sideways from a site of S, with 2 Hf at 1.93 and 1.95 Å. A site of Hf is empty, and around it S–S is 2.10, 3.23, 3.37, 3.42, 3.54, 3.57, 3.79 and 3.90 Å, against 3.56 and 3.65 Å in the perfect sheet. The two sites are 2.55 Å apart. Of the host's atoms, these have drawn together: S–S from 3.56 to 2.10 Å. The sheet bends by 0.3 Å across the cell.", "largest_moments_μB": ["S 0.47", "S 0.41"], "Bader_charges_e": ["O -1.23"], "one_electron_levels_in_the_gap_eV": {"HSE06": ["1.35: down, empty, 88% on S, 11% on Hf"], "r²SCAN+rVV10 with spin–orbit coupling": ["0.57: empty"]}, "charge_correction_eV": 0.46, "nearest_atoms": ["O -0.01 1.27 1.20", "S 1.53 -1.93 0.72", "Hf 1.64 1.80 0.37", "S 1.59 -0.61 -0.92", "Hf -1.66 1.77 0.29", "S -1.78 -2.36 1.13", "S -1.79 -0.21 -1.29", "S 0.06 2.89 -1.31", "S -0.02 -3.62 -1.98", "S -1.82 4.03 1.55", "S 1.83 4.02 1.58", "Hf -1.76 -4.35 -0.45", "Hf 1.74 -4.38 -0.54", "Hf -3.61 -1.26 -0.07", "S -3.67 0.77 1.52", "S 3.71 0.76 1.54", "Hf 3.86 -1.27 -0.02", "Hf 0.00 5.01 0.09"], "next_states_found": [{"higher_by_eV": {"HSE06": 0.13}, "net_spin_μB": 1, "structure": "One O lies 0.67 Å inwards and 0.33 Å sideways from a site of S, with 2 Hf at 1.92 and 1.96 Å. A site of Hf is empty, and around it S–S is 2.10, 3.47 (×2), 3.53, 3.56, 3.62, 3.91 and 4.11 Å, against 3.56 and 3.65 Å in the perfect sheet. The two sites are 2.55 Å apart. Of the host's atoms, these have drawn together: S–S from 3.56 to 2.10 Å. The sheet bends by 0.4 Å across the cell."}, {"higher_by_eV": {"HSE06": 0.22}, "net_spin_μB": 1, "structure": "One S lies 1.08 Å inwards and 0.71 Å sideways from a site of S, with 1 S at 2.08 Å and 2 Hf at 2.61 and 2.82 Å. One O lies 0.62 Å inwards and 0.39 Å sideways from a site of S, with 2 Hf at 1.94 Å. A site of Hf is empty, and around it S–S is 3.52, 3.66, 3.81 and 3.93 Å, against 3.56 and 3.65 Å in the perfect sheet. Of the host's atoms, these have drawn together: Hf–Hf from 3.65 to 3.30 Å. The sheet bends by 0.3 Å across the cell."}]}, {"charge": -2, "method": "HSE06", "net_spin_μB": 0, "structure": "One O lies 0.64 Å inwards and 0.41 Å sideways from a site of S, with 2 Hf at 1.94 Å. A site of Hf is empty, and around it S–S is 2.10, 3.52 (×3), 3.56, 3.60, 3.88 and 4.00 Å, against 3.56 and 3.65 Å in the perfect sheet. The two sites are 2.55 Å apart. Of the host's atoms, these have drawn together: S–S from 3.56 to 2.10 Å. The sheet bends by 0.4 Å across the cell.", "Bader_charges_e": ["O -1.23"], "one_electron_levels_in_the_gap_eV": {"HSE06": ["0.11: filled, 89% on S, 9% on Hf"], "r²SCAN+rVV10 with spin–orbit coupling": ["0.07 (×2): filled"]}, "charge_correction_eV": 1.93, "nearest_atoms": ["O 0.03 1.26 0.62", "S 1.29 -2.24 0.72", "Hf 1.61 1.80 -0.32", "Hf -1.68 1.78 -0.14", "S 0.16 -2.98 -0.89", "S -2.02 -0.22 -1.49", "S -2.06 -2.33 1.76", "S -0.10 3.08 -1.76", "S 1.95 -0.05 -1.96", "S 1.79 3.96 1.19", "S -1.79 4.02 1.30", "Hf -3.52 -1.21 0.10", "S 3.50 0.74 1.10", "Hf 3.47 -1.18 -0.55", "Hf -1.85 -4.28 0.43", "S -3.58 0.95 1.44", "Hf 1.89 -4.58 -0.01", "Hf -0.03 5.03 -0.20"], "next_states_found": [{"higher_by_eV": {"HSE06": 0.07}, "net_spin_μB": 0, "structure": "One O lies 0.40 Å inwards and 0.44 Å sideways from a site of S, with 2 Hf at 1.91 and 1.97 Å. A site of Hf is empty, and around it S–S is 2.11, 3.49, 3.52, 3.55, 3.59, 3.68, 3.86 and 4.01 Å, against 3.56 and 3.65 Å in the perfect sheet. The two sites are 2.54 Å apart. Of the host's atoms, these have drawn together: S–S from 3.56 to 2.11 Å. The sheet bends by 0.2 Å across the cell."}]}], "lowest_neutral_shapes_of_the_search": [{"method": "r²SCAN+rVV10, roughly, in the small cell", "above_the_lowest_eV": 0.0, "net_spin_μB": 0, "structure": "One S lies 0.14 Å along the normal and 0.86 Å sideways from a site of Hf, with 2 S at 2.11 Å and 2 Hf at 3.11 and 3.16 Å. From it, that site's other neighbours are 2 S at 3.19 and 3.22 Å. One O lies 0.59 Å inwards and 0.33 Å sideways from a site of S, with 2 Hf at 1.94 Å. A site of S is empty, and around it Hf–Hf is 3.95 Å, against 3.63 Å in the perfect sheet. Of the host's atoms, these have drawn together: Hf–Hf from 3.63 to 3.28 Å."}, {"method": "r²SCAN+rVV10, roughly, in the small cell", "above_the_lowest_eV": 0.07, "net_spin_μB": 0, "structure": "One S lies 0.12 Å along the normal and 0.93 Å sideways from a site of Hf, with 2 S at 2.10 Å and 2 Hf at 3.02 and 3.10 Å. From it, that site's other neighbours are 2 S at 3.29 and 3.39 Å. One O lies 0.53 Å inwards and 0.39 Å sideways from a site of S, with 2 Hf at 1.92 and 1.97 Å. A site of S is empty, and around it Hf–Hf is 3.88 Å, against 3.63 Å in the perfect sheet."}, {"method": "r²SCAN+rVV10, roughly, in the small cell", "above_the_lowest_eV": 0.1, "net_spin_μB": 0, "structure": "One O lies 0.24 Å inwards and 0.44 Å sideways from a site of S, with 2 Hf at 1.95 Å. A site of Hf is empty, and around it S–S is 2.12 (×2), 3.17, 3.22, 3.59 (×3) and 3.60 Å, against 3.56 and 3.63 Å in the perfect sheet. The two sites are 2.55 Å apart. Of the host's atoms, these have drawn together: S–S from 3.56 to 2.12 Å (×2). The sheet bends by 0.3 Å across the cell."}, {"method": "r²SCAN+rVV10, roughly, in the small cell", "above_the_lowest_eV": 0.53, "net_spin_μB": 0, "structure": "One O lies 0.43 Å inwards and 0.46 Å sideways from a site of S, with 2 Hf at 1.93 and 1.96 Å. A site of Hf is empty, and around it S–S is 2.13 (×2), 3.08 (×2), 3.22, 3.38, 3.56 and 3.76 Å, against 3.56 and 3.63 Å in the perfect sheet. The two sites are 2.55 Å apart. Of the host's atoms, these have drawn together: S–S from 3.56 to 2.13 Å (×2). The sheet bends by 0.2 Å across the cell."}], "run_times": ["r²SCAN+rVV10 single point in our DFT code (36 atoms): 14 s on 4 vCPUs (AMD EPYC).", "r²SCAN+rVV10 rough relaxations of the search, up to eight in turn, in our DFT code, 19 runs (35 atoms): 56 to 1,343 s each on 4 vCPUs (AMD EPYC 9755).", "relaxations with a learned potential, and not DFT (35 atoms): 3 s on one shared H100.", "r²SCAN+rVV10 single point in our DFT code, 7 runs (107 to 108 atoms): 45 to 224 s each on 16 vCPUs (AMD EPYC, AMD EPYC 9755).", "r²SCAN+rVV10 relaxation in our DFT code, 16 runs (107 atoms): 155 to 1,044 s each on 16 vCPUs (AMD EPYC 9755, Intel Xeon 6975P-C).", "HSE06 single point in our DFT code (108 atoms): 14 s on one H200.", "HSE06 relaxation in our DFT code, 20 runs (107 atoms): 14 to 68 s each on one H100.", "HSE06 search for a lower electronic state in our DFT code, 7 runs (107 atoms): 46 to 68 s each on one H100.", "r²SCAN+rVV10 search for a lower electronic state in our DFT code, 6 runs (107 atoms): 519 to 668 s each on 16 vCPUs (AMD EPYC 9755).", "screened hybrid single point in our DFT code (108 atoms): 819 s on 16 vCPUs (AMD EPYC).", "screened hybrid single point with a search for a lower electronic state in our DFT code, 5 runs (107 atoms): 63 to 146 s each on one H100.", "rev-vdW-DF2 single point in our DFT code (108 atoms): 36 s on 16 vCPUs (AMD EPYC).", "rev-vdW-DF2 relaxation with a search for a lower electronic state in our DFT code, 5 runs (107 atoms): 177 to 607 s each on 16 vCPUs (AMD EPYC 9755).", "r²SCAN+rVV10 spin–orbit single point in our DFT code (108 atoms): 107 s on 32 vCPUs (AMD EPYC).", "r²SCAN+rVV10 spin–orbit single point with a search for a lower electronic state in our DFT code, 5 runs (107 atoms): 24 to 47 s each on one H100."]}